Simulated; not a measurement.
{"formula": "Pd4BiAs", "space_group": "C2/c", "property": "orbital make-up of the electronic states", "method": {"name": "r²SCAN, with Löwdin's projections of the states", "program": "our DFT code", "known_error": "In our tests on 61 crystals, our DFT code and VASP agreed within 0.05 eV on a centre and 1 point on a share nine times in ten, but another choice of orbitals often changes a share by 10 to 60% of itself, and typically moves a centre by 0.1 eV, or by 0.3 for an early metal's d and 0.7 for a metal's p."}, "notes": ["Our DFT code projects the states on free atoms' orbitals, made orthogonal by Löwdin's method, and our own script averages over energy, so counts and shares are approximate.", "A shell's centre is the mean energy of the middle 80% of its filled states, over all its element's atoms, and its marks are the means around their 10% and 90% points. Its count includes its share of the bonds, so a formally empty shell has one too.", "Energies are from the Fermi level, and states are counted down to −12 eV, or −17 for Bi 6s, Bi 6p, As 4s and As 4p. A shell may have gaps between its marks, so its centre is a mean and needn't be a level. Weight in a distant band can pull a mark far out, and the centre too.", "Densities of states are of both spins, and are converged to about 5%, except beside narrow peaks and in dips. Those at the Fermi level are averaged over about 0.1 eV, so beside a steep edge they take in its tail.", "The rest of the states lies in shells that aren't named, such as most elements' outer s, or in no orbital, as between the atoms. Most metals' empty p shells aren't projected on, so their neighbours' counts and shares take in part of that weight.", "These states are calculated without spin–orbit coupling, which would split Bi 6p."], "structure": {"cell": {"a": 16.472, "b": 5.751, "c": 4.613, "beta": 104.87}, "sites": [["Pd", "8f", 0.0993, 0.1446, 0.8422], ["Pd", "8f", 0.1733, 0.3624, 0.4101], ["Bi", "4e", 0, 0.2662, 0.25], ["As", "4c", 0.25, 0.25, 0]], "relaxed_in": "r²SCAN", "starting_structure": "a calculated one from the Alexandria database"}, "values": {"filled_shells": {"Pd 4d": {"electrons_per_atom": 9.3, "centre_eV": -2.93, "lower_mark_eV": -4.9, "upper_mark_eV": -1.3}, "Bi 6s": {"electrons_per_atom": 1.8, "centre_eV": -11.05, "lower_mark_eV": -12.4, "upper_mark_eV": -3.3}, "Bi 6p": {"electrons_per_atom": 3.1, "centre_eV": -3.73, "lower_mark_eV": -5.8, "upper_mark_eV": -0.7}, "As 4s": {"electrons_per_atom": 1.7, "centre_eV": -11.66, "lower_mark_eV": -12.7, "upper_mark_eV": -4.0}, "As 4p": {"electrons_per_atom": 3.4, "centre_eV": -4.47, "lower_mark_eV": -6.2, "upper_mark_eV": -0.7}}, "states_at_the_fermi_level_per_eV_per_atom": 0.48, "mean_states_per_eV_per_atom_in_ranges_from_the_fermi_level": {"−1.5 to 0 eV": 0.72, "−0.3 to 0 eV": 0.49, "0 to 0.3 eV": 0.41, "0 to 1.5 eV": 0.38}, "shares_at_the_fermi_level_percent": {"Pd 4d": 49, "As 4p": 19, "Bi 6p": 16, "As 4s": 2, "Bi 6s": 2, "the rest": 11}, "states_at_the_fermi_level_per_eV_per_atom_of_its_element": {"Pd 4d": 0.35, "Bi 6s": 0.065, "Bi 6p": 0.46, "As 4s": 0.072, "As 4p": 0.56}}, "ground_state": {"method": "r²SCAN", "program": "our DFT code", "energy_above_hull_meV_per_atom": 66, "magnetic_order": "none"}, "notes_on_the_results": {"notes": ["Within 1.5 eV of the Fermi level the density of states, per eV and atom and averaged over about 0.1 eV, is highest (1.39) at the lower end of that range. Within 1.5 eV of the Fermi level it is lowest (0.30) at +0.65 eV."]}, "run_times": {"this_property": ["Our DFT code, r²SCAN single point with density of states (12 atoms, 392 k-points, 2,160-point k-mesh for the density of states): 2.5 min on 16 vCPUs (Intel Xeon)."]}}